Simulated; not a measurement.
{"formula": "Ta8Nb", "space_group": "I4/mmm", "property": "plasma frequency and Fermi velocity", "method": {"name": "r²SCAN", "program": "The DFT code and BoltzTraP2 26.3.1", "known_error": "In our tests on 28 metals, its plasma frequencies missed the measured ones by 13% in the median and were mostly too high, most of all in the magnets Fe and FeSn, at 1.7 and 2.6 times the measured."}, "notes": ["BoltzTraP2 interpolated the bands from 14847 irreducible k-points. The sums over the Fermi surface are at 300 K, without spin–orbit coupling. The plasma frequency is Drude's, unscreened. All electrons are taken to have one mean free path λ, which isn't calculated. Correlations that make electrons heavier are left out."], "structure": {"cell": {"a": 9.913, "c": 3.303}, "sites": [["Ta", "8h", 0.3336, 0.3336, 0], ["Ta", "8i", 0.334, 0, 0], ["Nb", "2a", 0, 0, 0]], "relaxed_in": "r²SCAN", "starting_structure": "a calculated one from the Alexandria database"}, "values": {"plasma_frequency_eV": 8.01, "rms_fermi_velocity_1e5_m_per_s": 5.95, "resistivity_times_mean_free_path_1e-16_ohm_m2": 4.8, "lowest_plasma_frequency_eV": 7.73, "highest_plasma_frequency_eV": 8.54, "resistivity_times_mean_free_path_along_best_axis_1e-16_ohm_m2": 4.14, "resistivity_times_mean_free_path_along_worst_axis_1e-16_ohm_m2": 5.21}, "ground_state": {"method": "r²SCAN", "program": "dft", "energy_above_hull_meV_per_atom": 8, "magnetic_order": "none"}, "notes_on_the_results": {"notes": ["The plasma frequency is 7.73 eV in the ab plane and 8.54 along c, with a root mean square of 8.01. On their own k-mesh, these sums have 1.25 states per eV and atom at the Fermi level.", "The resistivity times λ is 5.21 × 10⁻¹⁶ Ω m² in the ab plane and 4.14 along c, with a harmonic mean of 4.80."]}, "run_times": {"this_property": ["r²SCAN single point with band energies (9 atoms, 375 k-points, bands at 78 k-points): 17 s on 4 vCPUs (AMD EPYC).", "r²SCAN single point with band energies, 25 runs (9 atoms, 375 k-points): from 12 s (bands at 134 k-points) to 44 s (bands at 1,485 k-points) on 16 vCPUs, summing to 12 min.", "BoltzTraP2, band interpolation and Boltzmann transport, 5 runs (9 atoms, 13 bands): from 10 s (78 irreducible k-points) to 50 s (2,112 irreducible k-points) on 4 vCPUs (AMD EPYC), summing to 1.8 min.", "BoltzTraP2, band interpolation and Boltzmann transport, 2 runs (9 atoms, 13 bands): 2.7 min (5,832 irreducible k-points) and 19 min (14,847 irreducible k-points) on 32 vCPUs (Intel Xeon).", "Together these used 15 vCPU-hours."]}}